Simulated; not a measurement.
{"formula": "Tl2Ca3Br8", "space_group": "C2/m", "property": "orbital make-up of the electronic states", "method": {"name": "r²SCAN+rVV10, with Löwdin's projections of the states", "program": "our DFT code", "known_error": "In our tests on 61 crystals, our DFT code and VASP agreed within 0.05 eV on a centre and 1 point on a share nine times in ten, but another choice of orbitals often changes a share by 10 to 60% of itself, and typically moves a centre by 0.1 eV, or by 0.3 for an early metal's d and 0.7 for a metal's p."}, "notes": ["Our DFT code projects the states on free atoms' orbitals, made orthogonal by Löwdin's method, and our own script averages over energy, so counts and shares are approximate.", "A shell's centre is the mean energy of the middle 80% of its filled states, over all its element's atoms, and its marks are the means around their 10% and 90% points. Its count includes its share of the bonds, so a formally empty shell has one too.", "Energies are from the valence-band top, and states are counted down to −17 eV. A shell may have gaps between its marks, so its centre is a mean and needn't be a level. Weight in a distant band can pull a mark far out, and the centre too.", "The shares of the highest filled and the lowest empty state are means over any states that are degenerate with them. Those within 0.3 eV can differ, since a flatter band nearby can outweigh that state.", "The rest of the states lies in shells that aren't named, such as most elements' outer s, or in no orbital, as between the atoms. Most metals' empty p shells aren't projected on, so their neighbours' counts and shares take in part of that weight.", "The empty d shell of Ca is projected on for the shares, and not for the counts.", "The d shell of Ca is wide enough to take in part of the neighbours' states, so its weight in the filled states can be too high.", "These states are calculated without spin–orbit coupling, which would split Br 4p and Tl 6p.", "The remaining notes are on the crystal's structure and ground state.", "Without spin–orbit coupling, the gap in r²SCAN+rVV10 of a halide of Tl or Pb is typically about 10% too narrow.", "With spin–orbit coupling a gap in r²SCAN+rVV10 is usually too narrow, so it needn't be nearer the real one than the gap without."], "structure": {"cell": {"a": 15.843, "b": 8.475, "c": 7.357, "beta": 108.24}, "sites": [["Tl", "4i", 0.2665, 0, 0.8362], ["Ca", "2a", 0, 0, 0], ["Ca", "4h", 0, 0.2586, 0.5], ["Br", "4i", 0.1042, 0, 0.4037], ["Br", "4i", 0.3836, 0, 0.5469], ["Br", "8j", 0.1063, 0.2356, 0.897]], "relaxed_in": "r²SCAN+rVV10", "starting_structure": "a calculated one from the Alexandria database"}, "values": {"filled_shells": {"Tl 6s": {"electrons_per_atom": 2.0, "centre_eV": -3.12, "lower_mark_eV": -4.2, "upper_mark_eV": -0.2}, "Tl 6p": {"electrons_per_atom": 0.7, "centre_eV": null, "lower_mark_eV": null, "upper_mark_eV": -1.2}, "Br 4p": {"electrons_per_atom": 5.7, "centre_eV": -1.51, "lower_mark_eV": -2.5, "upper_mark_eV": -0.6}}, "shares_within_0.3_eV_of_the_valence_band_top_percent": {"Br 4p": 71, "Tl 6s": 24, "Ca 3d": 3, "the rest": 1}, "shares_within_0.3_eV_of_the_conduction_band_bottom_percent": {"Tl 6p": 67, "Ca 3d": 15, "Br 4p": 4, "the rest": 13}, "shares_of_the_highest_filled_state_percent": {"Br 4p": 73, "Tl 6s": 24, "Ca 3d": 2, "the rest": 1}, "shares_of_the_lowest_empty_state_percent": {"Tl 6p": 68, "Ca 3d": 3, "Br 4p": 1, "the rest": 28}}, "ground_state": {"method": "r²SCAN+rVV10", "program": "our DFT code", "energy_above_hull_meV_per_atom": 40, "magnetic_order": "none"}, "notes_on_the_results": {"notes": ["Part of Tl 6p lies far down, among the s bands, which pull its lower mark down to −13.7 eV, and can pull its centre too, which comes out at −3.93 eV, so neither is given as a value."]}, "run_times": {"this_property": ["Our DFT code, r²SCAN+rVV10 single point with density of states, 2 runs (13 atoms, 4×4×4 k-mesh, 8×8×8 k-mesh for the density of states): 64 to 73 s each on 16 vCPUs (Intel Xeon).", "Of these, the runs added for the analysis of the shells (methods run: r²SCAN+rVV10) used 17 vCPU-minutes.", "Of these, the runs added for the analysis of the band edges (methods run: r²SCAN+rVV10) used 19 vCPU-minutes.", "A calculation may also rest on runs that weren't added for it."]}}